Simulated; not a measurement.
{"formula": "C16H28N10O10Zn", "space_group": "P-1", "property": "Bader charges", "method": {"name": "r²SCAN+rVV10, with Bader's analysis of the density", "program": "our DFT code", "known_error": "In our tests on over 100 crystals, our DFT code's and VASP's mean charges of an element differed by 0.01 e in the median, and by about 0.3 e at most, in perchlorates, where our DFT code's match a calculation with all the electrons."}, "notes": ["Sites are numbered by element in the order of the structure's list, and are given only where an element's atoms differ by 0.05 e or more.", "A Bader charge is not an oxidation state: in a salt it's usually smaller, and in an alloy it also counts how the atoms share the space.", "Our own script averages the atoms' charges, and gives any maximum of the density on a bond between two like atoms of a non-metal or metalloid to those atoms.", "The remaining notes are on the crystal's structure and ground state.", "In a crystal of molecules, the gap in r²SCAN+rVV10 was typically 35 to 45% narrower than by G₀W₀ in our tests."], "structure": {"cell": {"a": 7.499, "b": 8.998, "c": 9.03, "alpha": 95.75, "beta": 107.03, "gamma": 96.01}, "sites": [["Zn", "1a", 0, 0, 0], ["C", "2i", 0.0737, 0.8569, 0.3089], ["C", "2i", 0.14, 0.7894, 0.5808], ["C", "2i", 0.2479, 0.0731, 0.3519], ["C", "2i", 0.255, 0.6633, 0.5968], ["C", "2i", 0.275, 0.0224, 0.4935], ["C", "2i", 0.4002, 0.6367, 0.7212], ["C", "2i", 0.4367, 0.3145, 0.8612], ["C", "2i", 0.4519, 0.6008, 0.2297], ["O", "2i", 0.0132, 0.5428, 0.8214], ["O", "2i", 0.1161, 0.2286, 0.0614], ["O", "2i", 0.248, 0.9584, 0.944], ["O", "2i", 0.3102, 0.3759, 0.898], ["O", "2i", 0.4808, 0.1879, 0.8933], ["N", "2i", 0.1219, 0.9688, 0.2373], ["N", "2i", 0.1634, 0.885, 0.4642], ["N", "2i", 0.211, 0.5398, 0.4867], ["N", "2i", 0.3191, 0.4389, 0.5363], ["N", "2i", 0.435, 0.4976, 0.6781], ["H", "2i", 0.0246, 0.2437, 0.7458], ["H", "2i", -0.0088, 0.7425, 0.5472], ["H", "2i", 0.05, 0.3065, 0.0995], ["H", "2i", 0.0544, 0.489, 0.2904], ["H", "2i", 0.1322, 0.5029, 0.844], ["H", "2i", 0.1863, 0.2779, 0.999], ["H", "2i", 0.1737, 0.8606, 0.6931], ["H", "2i", 0.3057, 0.178, 0.3254], ["H", "2i", 0.3285, 0.0481, 0.9339], ["H", "2i", 0.3305, 0.9017, 0.0154], ["H", "2i", 0.3612, 0.0689, 0.6105], ["H", "2i", 0.3244, 0.5348, 0.1479], ["H", "2i", 0.4109, 0.6801, 0.3086], ["H", "2i", 0.4753, 0.7021, 0.8331]], "relaxed_in": "r²SCAN+rVV10", "starting_structure": "a measured one from the Crystallography Open Database"}, "values": {"mean_charges_e": {"Zn": 1.42, "C": 0.65, "O": -1.28, "N": -0.86, "H": 0.34}, "charges_of_unlike_sites_e": {"C1": 1.04, "C2": 0.35, "C3": 0.44, "C4": 0.49, "C5": 0.34, "C6": 0.42, "C7": 1.77, "C8": 0.34, "N1": -1.3, "N2": -1.33, "N3": -0.69, "N4": -0.1, "N5": -0.86, "H1": 0.14, "H2": 0.09, "H3": 0.65, "H4": 0.62, "H5": 0.62, "H6": 0.63, "H7": 0.13, "H8": 0.12, "H9": 0.63, "H10": 0.64, "H11": 0.12, "H12": 0.12, "H13": 0.09, "H14": 0.16}, "mean_basin_volumes_Å3": {"Zn": 9.0, "C": 9.0, "O": 17.7, "N": 12.3, "H": 4.1}}, "ground_state": {"method": "r²SCAN+rVV10", "program": "our DFT code", "energy_above_hull_meV_per_atom": 191, "magnetic_order": "none"}, "notes_on_the_results": {"notes": ["The remaining notes are on the crystal's structure and ground state.", "Its volume ends 6% smaller than in the measured structure from which it began. The calculation leaves out thermal and zero-point expansion."]}, "run_times": {"this_property": ["Our DFT code, r²SCAN+rVV10 single point with Bader charges (65 atoms, 72 k-points): 44 s on 16 vCPUs (AMD EPYC)."]}}